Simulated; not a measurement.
{"formula": "NiSnTe4", "space_group": "P2/m", "property": "electric field gradients and quadrupole couplings", "method": {"name": "r²SCAN+rVV10", "program": "our DFT code", "known_error": "In our tests on 74 crystals, 83 quadrupole couplings of various elements lay typically 10% from the measured ones, and within 25% four times in five, though small ones can be far off."}, "notes": ["The gradients are for atoms at rest. Vzz is the tensor's principal value of largest size. A coupling is the size of eQVzz/h, for the isotope's tabulated quadrupole moment Q (Stone, IAEA, INDC(NDS)-0833, 2021). A site's number counts its element's sites in the structure's order.", "Spin–orbit coupling is left out, which can move the gradients at and beside Sn and Te. In our tests it moved some heavy elements' by next to nothing, and Bi's in Bi₂Se₃ by over half.", "The gradient at Ni is less sure than the known error says. In our repeats of gradients over 0.3 × 10²¹ V/m² that passed our other checks, our DFT code's and VASP's sizes differed by over a quarter at 17 of 48 sites of Ni and 12 of 44 of Ir, against 4% of all others."], "caution": "Some of these results are doubtful; see the notes after them.", "structure": {"cell": {"a": 5.719, "b": 3.982, "c": 7.11, "beta": 93.17}, "sites": [["Ni", "1a", 0, 0, 0], ["Sn", "1f", 0, 0.5, 0.5], ["Te", "2m", 0.317, 0, 0.336], ["Te", "2n", 0.2281, 0.5, 0.8806]], "relaxed_in": "r²SCAN+rVV10", "starting_structure": "a calculated one from the Alexandria database"}, "values": {"sites": {"Ni": {"Vzz_1e21_V_per_m2": 1.68, "asymmetry": 0.41, "Vzz_axis": "along b", "isotope": "61Ni", "quadrupole_coupling_size_MHz": 6.59, "highest_NQR_line_MHz": 3.39}, "Sn": {"Vzz_1e21_V_per_m2": -3.28, "asymmetry": 0.42}, "Te1": {"Vzz_1e21_V_per_m2": 31.2, "asymmetry": 0.44}, "Te2": {"Vzz_1e21_V_per_m2": 16.3, "asymmetry": 0.8}}}, "ground_state": {"method": "r²SCAN+rVV10", "program": "our DFT code", "energy_above_hull_meV_per_atom": 65, "magnetic_order": "none"}, "repeats": [{"of": "a calculation of field gradients", "report": ["Electric field gradients at Ni, by VASP in r²SCAN+rVV10, for the crystal at rest. Vzz is the tensor's principal value of largest size, in 10²¹ V/m², and η its asymmetry. C_Q is the size of eQVzz/h, for ⁶¹Ni, which has spin 3/2 and Q = +162 mb. Every atom is held where it was in our DFT code's calculation of the field gradients.", "Ni: Vzz = +1.27 along b and η = 0.37, so ⁶¹Ni has C_Q = 4.99 MHz and its NQR line at 2.55 MHz. A coarser mesh of k-points changes it by 20%.", "Vzz at other sites: Sn −3.33, Te1 +30.5, Te2 +15.7 (with η = 0.82, so of unsure sign).", "Spin–orbit coupling is left out, which can move the gradients at and beside Sn and Te.", "In our tests in r²SCAN, gradients of over 10²¹ V/m² differed between the two codes by 2.5% in the median, and by 14% or more at one site in ten.", "The number of sites follows from the structure, which the repeat holds, so it isn't checked."]}], "notes_on_the_results": {"notes": ["At Ni, a coarser mesh of k-points changes the gradient by 15%.", "By Löwdin's projections, Ni's d orbitals hold 8.88 electrons, and dxy + dx²−y² − (dxz + dyz)/2 − dz² is +0.17, with z along the axis of Vzz. These counts move charge from anions to cations, so they compare only between sites with like neighbours, and to about 0.03 electron. A positive imbalance makes Vzz more positive, but uneven p orbitals, which aren't counted, often outweigh it.", "At Sn, Te1 and Te2, a coarser mesh of k-points may change the gradient by up to a quarter, or by 0.04 × 10²¹ V/m² where it is small.", "The remaining notes are on the crystal's structure and ground state.", "The crystal's strongest bonds, judged by their lengths, formed layers before its relaxation, and now form a three-dimensional network."]}, "run_times": {"this_property": ["Our DFT code, r²SCAN+rVV10 single point with electric field gradients, 2 runs (6 atoms): 17 s (1,120 k-points) and 45 s (2,464 k-points) on 16 vCPUs (AMD EPYC).", "Our DFT code, r²SCAN+rVV10 single point (6 atoms, 560 k-points): 17 s on 16 vCPUs (AMD EPYC).", "Together these used 21 vCPU-minutes."]}}